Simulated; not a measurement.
{"material": "amorphous SiO₂/largely crystalline HfO₂ with an oxide layer of 50% Be and 50% Sn", "family": "dipole layers between amorphous silica and largely crystalline hafnia", "design": {"dopant": "Sn", "codopant": "Be", "share": 50}, "added_cations_1e14_per_cm2": {"Be": 3.63, "Sn": 3.63}, "method": "Learned potentials made this structure. NEP89 quenched the two films, and PET-MAD relaxed them, and then, with every mass set to 25 u, melted the middle of the stack at 5000 K, held it at 3200 K for 4.5 ps, cooled it to 1400 K in 9 ps and then to 100 K, and relaxed it. r²SCAN at 500 eV (PAW, Γ point, dipole correction) then relaxed it for up to 12 steps, towards 0.12 eV/Å. Atoms tagged 0 stayed where the potentials put them, and those tagged 2 moved as one body. The undoped stacks' and crystalline oxides' values were calculated beforehand in the DFT code, with the same PAW files. A threshold shift is the vacuum step of a blank, which is the same stack with a layer of HfO₂, less this stack's.", "check_against_measurements": "This method missed its check: for six elements, differences between mean shifts were 0.32 V off, where 0.25 was allowed and predicting no change gives 0.44. That supports a large change's direction, and not its size. The other quantities are unchecked. No measured shift was compared for Be. No measured shift was compared for Sn.", "limits": "There is no silicon channel, gate metal or fixed charge, and the layer was put at the interface by hand. The potentials have no explicit long-range electrostatics. PET-MAD's energies favour large dipoles more than r²SCAN's do, so it probably exaggerates differences between layers. The slab's free faces can set its gap. The melt's height is fixed by an assumed volume for each oxide, which the added thickness mostly repeats.", "note": "This is one small glass. Its step scatters from glass to glass by 0.6 to 1.2 V, depending on the layer, so only the mean of many is a prediction. A state's shares are as the DFT code divides it among the atoms, and another division would give other shares.", "zero_of_the_shifts": "The blank only adds HfO₂ to HfO₂, which should shift nothing, yet its vacuum step lies 0.26 ± 0.05 V from that of the stack with no layer, for an unknown cause. So the zero of these shifts is unsure by about that much, and those from the blank were mostly more negative than the measured ones.", "threshold_shift_of_all_cells_V": {"mean": -0.002, "standard_error": 0.074, "cells": 120, "mean_from_the_stack_with_no_layer": 0.257}, "left_out_of_the_mean_because": "the gap was under 0.2 eV", "r2SCAN": {"vacuum_step_hafnia_less_silica_eV": -0.807, "slab_gap_eV": 0.018, "highest_filled_state_shares": {"Si": 0.02, "O": 0.67, "Hf": 0.01, "Sn": 0.29, "Be": 0.0}, "lowest_empty_state_shares": {"Si": 0.0, "O": 0.91, "Hf": 0.03, "Sn": 0.06, "Be": 0.0}, "threshold_shift_V": -1.125, "largest_force_left_eV_per_angstrom": 0.106, "dopants": {"Be": {"effective_coordination_number": 3.22, "oxygen_bond_angstrom": 1.596, "share_of_its_oxygens_on_Si": 0.31, "share_of_its_oxygens_on_Hf": 0.62}, "Sn": {"effective_coordination_number": 4.09, "oxygen_bond_angstrom": 2.025, "share_of_its_oxygens_on_Si": 0.44, "share_of_its_oxygens_on_Hf": 0.56}}, "Si_O_Si_bridges": 43, "oxygens_on_one_Si": 11, "O_O_bonds": 0}, "structure_from_the_learned_potentials": {"cell_angstrom": [10.5, 10.5, 29.0], "elements": "Si O O O O Si Si O O O Si O Si O O Si Si O Si Si O O O O O O O Si O O Si O O O O O O O Si O Si Si O O Si O Si O O O O Si O O O O Si O O O Si O O Si O O Si O O Si Si Si O Hf Hf O O O O O O O O Hf O Hf O O O O O Hf O Hf O Hf O O O O O Hf Hf O O Hf Hf O O O O O Hf Hf O O O O Hf Hf O O O O Hf Hf O O O O Hf Hf O O Hf Hf O Hf Hf O O O Hf O O O O O Sn O O O O Be O O Sn Sn Sn Be O O Be Be", "tags": "00000101101101110010101010110010110000110110010101101101111000011010010022122212111111222121212112212111221211122211112212211211122222211221221111111111111111111111", "positions_angstrom": [[2.89, 8.423, 6.013], [7.888, 6.806, 6.361], [8.286, 2.009, 7.34], [9.665, 8.575, 5.865], [4.387, 8.602, 5.438], [6.677, 3.894, 16.167], [6.776, 9.222, 8.895], [4.44, 3.701, 9.983], [0.056, 1.975, 18.552], [8.072, 8.752, 8.031], [10.218, 8.498, 11.38], [8.285, 5.438, 10.966], [1.938, 3.24, 7.08], [7.386, 10.459, 9.778], [8.869, 8.571, 12.24], [9.553, 5.721, 10.037], [1.843, 8.073, 8.554], [3.144, 2.26, 6.601], [7.841, 7.798, 13.273], [1.388, 6.0, 6.555], [6.237, 2.029, 10.725], [4.971, 0.527, 5.848], [1.145, 8.263, 12.273], [1.742, 9.541, 5.656], [6.243, 4.659, 12.309], [8.966, 5.626, 8.55], [10.151, 7.223, 10.364], [7.794, 5.008, 12.468], [0.643, 9.047, 8.013], [0.4, 2.81, 6.776], [10.199, 1.005, 10.429], [2.182, 4.626, 6.317], [3.991, 8.698, 11.882], [7.418, 5.266, 15.901], [7.006, 9.18, 5.603], [5.868, 2.868, 6.292], [1.496, 6.551, 8.086], [10.315, 5.756, 6.257], [2.633, 7.895, 11.586], [5.994, 8.33, 10.018], [8.16, 8.385, 6.436], [7.146, 0.814, 11.258], [7.305, 1.461, 13.018], [10.125, 0.452, 6.385], [8.85, 5.644, 6.926], [0.847, 2.061, 10.86], [0.329, 9.528, 6.475], [2.265, 8.246, 10.057], [4.987, 1.571, 8.352], [8.668, 3.763, 13.035], [2.908, 6.338, 11.807], [9.874, 1.693, 7.357], [10.48, 9.933, 10.688], [6.102, 10.208, 11.923], [2.157, 7.042, 5.578], [8.269, 6.254, 13.4], [5.593, 8.733, 11.563], [0.113, 4.528, 10.151], [6.376, 7.704, 12.515], [5.635, 9.435, 7.768], [4.702, 1.822, 6.759], [6.578, 3.609, 8.654], [3.113, 8.473, 7.63], [2.268, 4.987, 12.507], [8.824, 1.362, 11.292], [1.97, 3.516, 8.665], [1.343, 3.476, 10.179], [10.328, 1.296, 8.842], [8.047, 4.34, 6.462], [5.507, 2.669, 9.458], [7.188, 3.207, 7.184], [5.518, 9.542, 6.154], [3.51, 2.075, 21.735], [0.009, 0.605, 23.128], [6.137, 8.643, 15.959], [7.005, 2.074, 21.739], [5.255, 4.562, 23.504], [5.26, 7.003, 23.555], [10.197, 5.401, 15.564], [5.261, 9.812, 23.501], [7.716, 0.796, 18.545], [10.454, 5.866, 18.692], [8.766, 8.514, 19.902], [3.512, 9.497, 19.289], [6.818, 8.593, 17.722], [10.499, 3.933, 19.286], [0.006, 4.602, 21.547], [0.004, 7.326, 21.742], [0.015, 9.854, 21.543], [2.999, 5.237, 16.546], [1.762, 9.809, 23.498], [8.971, 5.899, 17.05], [3.507, 4.603, 21.549], [3.539, 2.302, 19.185], [0.008, 2.077, 21.741], [6.977, 4.25, 19.388], [1.875, 8.35, 19.877], [3.508, 7.324, 21.745], [8.756, 4.562, 23.503], [8.68, 3.358, 19.985], [7.012, 7.322, 21.736], [3.24, 3.635, 15.463], [2.991, 7.172, 16.182], [3.31, 2.407, 17.203], [1.762, 1.75, 23.551], [3.51, 0.604, 23.126], [3.612, 0.517, 16.421], [8.754, 7.006, 23.562], [7.517, 2.46, 15.764], [9.824, 0.747, 15.999], [5.579, 0.06, 15.641], [3.514, 9.848, 21.544], [7.008, 5.856, 23.131], [8.756, 3.192, 22.03], [7.597, 5.867, 18.662], [10.373, 8.553, 14.528], [1.753, 0.193, 15.721], [5.162, 3.269, 19.953], [7.007, 0.607, 23.13], [8.757, 8.442, 22.027], [4.562, 0.629, 18.556], [1.755, 4.558, 23.503], [8.762, 9.815, 23.495], [4.909, 7.244, 15.637], [0.146, 9.333, 16.267], [1.757, 8.44, 22.027], [5.429, 3.62, 15.136], [1.325, 2.908, 15.327], [5.283, 8.778, 19.929], [5.256, 1.755, 23.557], [5.257, 3.194, 22.029], [5.261, 8.44, 22.028], [1.752, 7.001, 23.557], [7.008, 9.852, 21.546], [0.003, 5.854, 23.133], [7.155, 9.586, 19.336], [1.866, 3.364, 19.856], [1.758, 3.192, 22.027], [3.505, 5.854, 23.134], [0.087, 9.91, 18.347], [8.756, 1.755, 23.556], [7.009, 4.6, 21.548], [0.077, 7.968, 18.96], [6.208, 3.609, 17.664], [9.2, 3.807, 17.557], [2.359, 7.489, 14.401], [3.729, 9.081, 17.228], [3.19, 4.491, 13.685], [5.211, 5.44, 10.706], [2.383, 3.962, 11.274], [10.141, 2.004, 13.799], [3.956, 1.641, 14.673], [0.731, 5.189, 12.922], [1.04, 7.934, 13.895], [2.232, 0.657, 19.375], [1.394, 7.94, 17.19], [8.898, 1.814, 17.367], [10.393, 3.982, 14.283], [5.973, 1.695, 14.481], [0.567, 1.446, 15.126], [9.389, 7.874, 17.184], [7.614, 8.548, 14.652], [8.811, 2.136, 12.959], [0.756, 0.658, 18.909]]}, "structure_after_r2SCAN": {"cell_angstrom": [10.5, 10.5, 29.0], "elements": "Si O O O O Si Si O O O Si O Si O O Si Si O Si Si O O O O O O O Si O O Si O O O O O O O Si O Si Si O O Si O Si O O O O Si O O O O Si O O O Si O O Si O O Si O O Si Si Si O Hf Hf O O O O O O O O Hf O Hf O O O O O Hf O Hf O Hf O O O O O Hf Hf O O Hf Hf O O O O O Hf Hf O O O O Hf Hf O O O O Hf Hf O O O O Hf Hf O O Hf Hf O Hf Hf O O O Hf O O O O O Sn O O O O Be O O Sn Sn Sn Be O O Be Be", "tags": "00000101101101110010101010110010110000110110010101101101111000011010010022122212111111222121212112212111221211122211112212211211122222211221221111111111111111111111", "positions_angstrom": [[2.89, 8.423, 6.013], [7.888, 6.806, 6.361], [8.286, 2.009, 7.34], [9.665, 8.575, 5.865], [4.387, 8.602, 5.438], [6.791, 3.793, 16.247], [6.776, 9.222, 8.895], [4.479, 3.713, 10.011], [0.191, 1.865, 18.636], [8.072, 8.752, 8.031], [10.286, 8.469, 11.388], [8.304, 5.41, 10.983], [1.938, 3.24, 7.08], [7.377, 10.452, 9.784], [8.951, 8.538, 12.267], [9.565, 5.704, 10.032], [1.843, 8.073, 8.554], [3.144, 2.26, 6.601], [7.915, 7.756, 13.269], [1.388, 6.0, 6.555], [6.258, 2.019, 10.737], [4.971, 0.527, 5.848], [1.212, 8.201, 12.289], [1.742, 9.541, 5.656], [6.313, 4.606, 12.388], [8.966, 5.626, 8.55], [10.183, 7.195, 10.376], [7.878, 4.962, 12.497], [0.643, 9.047, 8.013], [0.4, 2.81, 6.776], [10.225, 0.978, 10.425], [2.182, 4.626, 6.317], [4.046, 8.641, 11.874], [7.521, 5.179, 16.011], [7.006, 9.18, 5.603], [5.868, 2.868, 6.292], [1.496, 6.551, 8.086], [10.315, 5.756, 6.257], [2.689, 7.834, 11.582], [6.033, 8.289, 10.024], [8.16, 8.385, 6.436], [7.172, 0.797, 11.268], [7.351, 1.428, 13.05], [10.125, 0.452, 6.385], [8.85, 5.644, 6.926], [0.866, 2.039, 10.864], [0.329, 9.528, 6.475], [2.295, 8.177, 10.062], [4.987, 1.571, 8.352], [8.75, 3.716, 13.056], [2.998, 6.273, 11.822], [9.874, 1.693, 7.357], [10.543, 9.909, 10.703], [6.136, 10.182, 11.938], [2.157, 7.042, 5.578], [8.332, 6.212, 13.428], [5.649, 8.704, 11.567], [0.117, 4.508, 10.167], [6.447, 7.68, 12.52], [5.635, 9.435, 7.768], [4.702, 1.822, 6.759], [6.578, 3.609, 8.654], [3.113, 8.473, 7.63], [2.336, 4.92, 12.538], [8.85, 1.317, 11.298], [1.97, 3.516, 8.665], [1.348, 3.459, 10.179], [10.328, 1.296, 8.842], [8.047, 4.34, 6.462], [5.535, 2.653, 9.461], [7.188, 3.207, 7.184], [5.518, 9.542, 6.154], [3.686, 1.904, 21.819], [0.185, 0.434, 23.212], [6.328, 8.566, 16.008], [7.182, 1.904, 21.824], [5.431, 4.391, 23.589], [5.437, 6.833, 23.64], [10.265, 5.281, 15.629], [5.438, 9.641, 23.585], [7.849, 0.62, 18.607], [10.61, 5.756, 18.786], [8.939, 8.352, 19.981], [3.654, 9.391, 19.402], [7.086, 8.416, 17.751], [10.665, 3.822, 19.399], [0.183, 4.432, 21.632], [0.18, 7.155, 21.827], [0.191, 9.683, 21.628], [3.16, 5.166, 16.537], [1.938, 9.638, 23.583], [9.081, 5.758, 17.165], [3.683, 4.433, 21.633], [3.681, 2.199, 19.241], [0.184, 1.907, 21.826], [7.126, 4.096, 19.488], [2.055, 8.199, 19.955], [3.684, 7.153, 21.829], [8.932, 4.392, 23.588], [8.841, 3.21, 20.067], [7.188, 7.151, 21.821], [3.347, 3.536, 15.474], [3.167, 7.087, 16.169], [3.423, 2.339, 17.254], [1.938, 1.58, 23.635], [3.686, 0.434, 23.21], [3.731, 0.434, 16.514], [8.93, 6.836, 23.647], [7.633, 2.364, 15.843], [9.924, 0.702, 16.086], [5.703, -0.042, 15.734], [3.69, 9.678, 21.628], [7.184, 5.685, 23.216], [8.932, 3.022, 22.114], [7.744, 5.733, 18.777], [10.527, 8.586, 14.592], [1.866, 0.132, 15.827], [5.322, 3.1, 20.035], [7.183, 0.436, 23.215], [8.933, 8.271, 22.112], [4.654, 0.501, 18.546], [1.931, 4.388, 23.588], [8.938, 9.644, 23.58], [5.062, 7.215, 15.624], [0.284, 9.338, 16.338], [1.933, 8.269, 22.112], [5.546, 3.536, 15.206], [1.43, 2.832, 15.336], [5.448, 8.66, 19.98], [5.432, 1.585, 23.642], [5.433, 3.024, 22.114], [5.437, 8.27, 22.113], [1.928, 6.83, 23.641], [7.184, 9.681, 21.631], [0.179, 5.684, 23.217], [7.323, 9.403, 19.418], [2.031, 3.243, 19.934], [1.935, 3.022, 22.112], [3.681, 5.683, 23.219], [0.263, 9.794, 18.44], [8.932, 1.584, 23.641], [7.185, 4.429, 21.633], [0.253, 7.84, 19.09], [6.349, 3.493, 17.75], [9.324, 3.71, 17.659], [2.46, 7.41, 14.415], [3.759, 8.934, 17.313], [3.301, 4.398, 13.675], [5.249, 5.362, 10.855], [2.399, 3.93, 11.276], [10.186, 1.927, 13.852], [4.077, 1.545, 14.754], [0.816, 5.143, 12.987], [1.158, 7.94, 13.93], [2.379, 0.548, 19.498], [1.514, 7.839, 17.245], [9.005, 1.73, 17.489], [10.482, 3.901, 14.31], [6.093, 1.607, 14.579], [0.637, 1.4, 15.176], [9.621, 7.753, 17.246], [7.736, 8.511, 14.656], [8.858, 2.08, 12.999], [0.901, 0.558, 19.03]]}, "run_times": ["melt and quench of 2 cells with the learned potential PET-MAD, 64 runs (164 atoms): 2,167 to 7,486 s each on 4 vCPUs (AMD EPYC, Intel Xeon).", "r²SCAN relaxation, 128 runs (164 atoms): 135 to 988 s each on 16 vCPUs (AMD EPYC, Intel Xeon).", "HSE06 single point, 4 runs (164 atoms): 730 to 1,393 s each on 16 vCPUs (AMD EPYC, Intel Xeon)."]}